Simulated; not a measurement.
{"formula": "AgCu2GaTe4", "space_group": "I-42m", "property": "plasma frequency and Fermi velocity", "method": {"name": "r²SCAN+rVV10", "program": "The DFT code and BoltzTraP2 26.3.1", "known_error": "In our tests on 28 metals, its plasma frequencies missed the measured ones by 13% in the median and were mostly too high, most of all in the magnets Fe and FeSn, at 1.7 and 2.6 times the measured."}, "notes": ["BoltzTraP2 interpolated the bands from 288 irreducible k-points. The sums over the Fermi surface are at 300 K, without spin–orbit coupling. The plasma frequency is Drude's, unscreened. All electrons are taken to have one mean free path λ, which isn't calculated. Correlations that make electrons heavier are left out."], "values": {"plasma_frequency_eV": 3.55, "rms_fermi_velocity_1e5_m_per_s": 4.59, "resistivity_times_mean_free_path_1e-16_ohm_m2": 19.7, "lowest_plasma_frequency_eV": 3.51, "highest_plasma_frequency_eV": 3.63, "resistivity_times_mean_free_path_along_best_axis_1e-16_ohm_m2": 18.6, "resistivity_times_mean_free_path_along_worst_axis_1e-16_ohm_m2": 20.3}, "structure": {"cell": {"a": 6.068, "c": 11.768}, "sites": [["Ag", "2a", 0, 0, 0], ["Cu", "4d", 0, 0.5, 0.25], ["Ga", "2b", 0, 0, 0.5], ["Te", "8i", 0.2434, 0.2434, 0.365]], "relaxed_in": "r²SCAN+rVV10", "starting_structure": "a calculated one from the Alexandria database"}, "ground_state": {"method": "r²SCAN+rVV10", "program": "dft", "energy_above_hull_meV_per_atom": 36, "magnetic_order": "none"}, "notes_on_the_results": {"notes": ["The plasma frequency is 3.51 eV in the ab plane and 3.63 along c, with a root mean square of 3.55. On their own k-mesh, these sums have 0.62 states per eV and atom at the Fermi level.", "The resistivity times λ is 20.3 × 10⁻¹⁶ Ω m² in the ab plane and 18.6 along c, with a harmonic mean of 19.7."]}, "run_times": {"this_property": ["r²SCAN+rVV10 single point with band energies (8 atoms, 200 k-points, bands at 46 k-points): 28 s on 4 vCPUs (AMD EPYC).", "r²SCAN+rVV10 single point with band energies, 4 runs (8 atoms, 200 k-points): from 15 s (bands at 100 k-points) to 63 s (bands at 320 k-points) on 16 vCPUs, summing to 2.1 min.", "BoltzTraP2, band interpolation and Boltzmann transport, 3 runs (8 atoms, 5 bands): from 4 s (46 irreducible k-points) to 4 s (288 irreducible k-points) on 4 vCPUs (Intel Xeon), summing to 12 s.", "Together these used 37 vCPU-minutes."]}}